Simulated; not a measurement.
{"formula": "WMo7", "space_group": "R-3m", "property": "relaxed structure and formation energy", "method": {"name": "r²SCAN", "program": "dft", "known_error": "On alloys and other crystals with few anions or none in our tests, it missed measured formation enthalpies by 0.05 eV per atom and volumes by 1.5% on average. Its competing phases and elements may have used any of our builds. Put on one zero, their energies agreed within 0.13 meV per atom in nine of ten, but about one magnetic run in fifty ended in another state."}, "notes": ["A learned potential took the relaxation's first steps, and DFT finished it. No distortion of lower symmetry was looked for, except any that an order of spins or orbitals brings, so the crystal may be unstable against one.", "The values with spin–orbit coupling rest on a further run, with no atom moved. All the others leave it out.", "The hull is built from a list of measured and predicted phases of these elements, in the same method. Most of those were relaxed by a learned potential and then loosely by DFT, which in a few left the potential's cell as it was.", "In our tests the cohesive energies of 22 transition metals missed by 0.4 eV per atom on average, and a compound carries its elements' errors in proportion.", "The states at the Fermi level are averaged over about 0.1 eV.", "A label such as Mo1 counts that element's sites, in the structure's order.", "The formation energy is relative to bcc W and bcc Mo.", "Our list of phases has no other structure of this formula, so none was compared."], "structure": {"cell": {"a": 8.918, "c": 10.924}, "sites": [["W", "6c", 0, 0, 0.1252], ["Mo", "6c", 0, 0, 0.3751], ["Mo", "18h", 0.1665, 0.8335, 0.4583], ["Mo", "18h", 0.1666, 0.8334, 0.7083]], "relaxed_in": "r²SCAN", "before_relaxation": {"source": "a calculated one from the Alexandria database", "space_group": "R-3m", "cell": {"a": 8.962, "c": 10.978}, "sites": [["W", "6c", 0, 0, 0.1253], ["Mo", "6c", 0, 0, 0.3752], ["Mo", "18h", 0.1665, 0.8335, 0.4582], ["Mo", "18h", 0.1665, 0.8335, 0.7083]]}}, "values": {"formation_energy_eV_per_atom": -0.001, "energy_above_hull_meV_per_atom": 1, "cohesive_energy_eV_per_atom": 5.92, "band_gap_eV": 0.0, "states_at_fermi_level_per_eV_per_atom": 0.49, "unenhanced_sommerfeld_coefficient_mJ_per_K2_per_mol_of_atoms": 1.16, "density_g_per_cm3": 11.33, "volume_Å3_per_atom": 15.68, "magnetic_order": "none", "formation_energy_with_spin_orbit_eV_per_atom": 0.002, "band_gap_with_spin_orbit_eV": 0.0, "states_at_fermi_level_with_spin_orbit_per_eV_per_atom": 0.5, "dimensions_of_bonding": 3, "is_polar": false, "nearest_neighbours_Å": {"Mo–Mo": 2.73, "W–Mo": 2.73}, "neighbours": {"W": "13 Mo (7 at 2.73, 3 at 3.15 and 3 at 3.16 Å) and 1 W at 2.74 Å", "Mo1": "13 Mo (7 at 2.73, 3 at 3.15 and 3 at 3.16 Å) and 1 W at 2.73 Å", "Mo2": "13 Mo (7 at 2.73, 3 at 3.15 and 3 at 3.16 Å) and 1 W at 2.73 Å", "Mo3": "11 Mo (7 at 2.73, 2 at 3.15 and 2 at 3.16 Å) and 3 W (1 at 2.73, 1 at 3.15 and 1 at 3.16 Å)"}, "lowest_mixture_of_other_formulas": [{"formula": "Mo", "share_of_atoms": 0.75}, {"formula": "WMo", "space_group": "Pm-3m", "share_of_atoms": 0.25, "formation_energy_eV_per_atom": -0.008, "structure_is_from": "OQMD"}], "energy_above_that_mixture_meV_per_atom": 1}, "notes_on_the_results": {"notes": ["The relaxed crystal is itself among the listed phases, one from Alexandria.", "No lower state came from starting with parallel spins."]}, "run_times": {"relaxation_and_ground_state": ["The learned potential PET-MAD, first guess at the structure, which DFT may not use (16 atoms): 13 s on 4 vCPUs (AMD EPYC).", "r²SCAN single point, 5 runs (16 atoms): from 11 s (54 k-points, spin-polarised) to 22 s (500 k-points) on 4 vCPUs, summing to 79 s.", "r²SCAN relaxation (16 atoms, 175 k-points, 5 steps): 7 s on 16 vCPUs (AMD EPYC).", "r²SCAN single point with band energies (16 atoms, 196 k-points, bands at 98 k-points): 35 s on 4 vCPUs (Intel Xeon 6975P-C).", "r²SCAN single point with density of states (16 atoms, 108 k-points, 864-point k-mesh for the density of states): 41 s on 4 vCPUs (Intel Xeon Platinum 8488C).", "r²SCAN+SOC single point with density of states (16 atoms, 108 k-points, 864-point k-mesh for the density of states): 50 s on 16 vCPUs (AMD EPYC).", "Together these used 26 vCPU-minutes."]}}